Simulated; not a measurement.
{"formula": "NiMnO3", "space_group": "R-3", "property": "effective masses", "method": {"name": "r²SCAN+U without spin–orbit coupling or phonons, as the bare bands' conductivity masses, averaged over each edge's carriers at 300 K", "program": "The DFT code and BoltzTraP2 26.3.1", "known_error": "We have no test on magnets or on bands as narrow as its electrons', whose masses depend strongly on the functional and the U, and whose real carriers often hop as small polarons."}, "notes": ["A carrier's mass is the harmonic mean over directions.", "The distance to the next band is the least at one k-point, among the states within 0.1 eV of the edge.", "A density-of-states mass is that of one band with both spins which would hold as many carriers.", "The moments are held in their order, which a real crystal may have lost at 300 K. Another order, even of nearly the same energy, can halve or double a heavy mass.", "These masses can depend strongly on the U, and with the same U two codes differed by a quarter in one of our tests. Real carriers in such a crystal may hop as small polarons, which are left out.", "Coordinates of k are in the reciprocal axes of the conventional cell.", "The remaining notes are on the crystal's structure and ground state.", "In our tests on oxides, the gap in r²SCAN with a U missed measured ones by 0.5 eV on average, and was about as often too wide as too narrow.", "r²SCAN+U can choose the wrong magnetic order, or give one to a crystal that really has none."], "caution": "Some of these results are doubtful; see the notes after them.", "structure": {"cell": {"a": 4.908, "c": 13.619}, "sites": [["Ni", "6c", 0, 0, 0.1441], ["Mn", "6c", 0, 0, 0.3433], ["O", "18f", 0.019, 0.3147, 0.2555]], "relaxed_in": "r²SCAN+U (U = 2.4 eV on Ni and 1.7 eV on Mn)", "starting_structure": "a calculated one from the Materials Project"}, "values": {"electron_mass_mₑ": 4.3, "electron_masses_by_direction_mₑ": {"in the ab plane": 4.5, "along c": 3.9}, "electron_density_of_states_mass_mₑ": 12, "effective_density_of_conduction_states_at_300_K_per_cm3": 9.9e+20, "conduction_bottom_at": "near k = (0.62, −0.38, 0.33)", "distance_to_the_next_conduction_band_of_its_spin_eV": 0.06, "distance_to_the_conduction_bottom_of_the_other_spin_eV": 0.69, "hole_mass_mₑ": 1.9, "hole_masses_by_direction_mₑ": {"in the ab plane": 2.1, "along c": 1.6}, "hole_density_of_states_mass_mₑ": 7.2, "effective_density_of_valence_states_at_300_K_per_cm3": 4.8e+20, "valence_top_at": "near k = (0.52, −0.46, 0.15)", "distance_to_the_next_valence_band_of_its_spin_eV": 0.0, "distance_to_the_valence_top_of_the_other_spin_eV": 0.08}, "ground_state": {"method": "r²SCAN+U", "program": "dft", "energy_above_hull_meV_per_atom": 0, "magnetic_order": "ferrimagnetic"}, "notes_on_the_results": {"notes": ["HSE06 puts the valence top at Γ, so the holes' masses may differ from these."]}, "run_times": {"this_property": ["r²SCAN+U single point with band energies, 5 runs (10 atoms, 432 k-points, spin-polarised): from 12 s (bands at 114 k-points) to 31 s (bands at 320 k-points) on 16 vCPUs (AMD EPYC), summing to 1.9 min.", "r²SCAN+U single point with band energies (10 atoms, 432 k-points, bands at 2 k-points, spin-polarised): 55 s on 4 vCPUs (Intel Xeon).", "BoltzTraP2, band interpolation and Boltzmann transport (10 atoms, 10 bands, 628 irreducible k-points): 17 s on 4 vCPUs (Intel Xeon).", "Together these used 35 vCPU-minutes."]}}